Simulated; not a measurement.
{"formula": "Rh3IrSn4", "space_group": "Pm", "property": "optical response and colour of a metal", "method": {"name": "r²SCAN", "program": "dft", "known_error": "In our tests on 21 metals, its reflectance near 633 nm missed the measured one by 4 percentage points in the median, but by 19 to 28 in copper, TiN and AuAl₂, and in an earlier test by 38 in VN."}, "notes": ["The spectrum is that of independent particles, without local fields or spin–orbit coupling. The free electrons' damping isn't calculated, but taken as 0.1 eV. The transitions between bands are smeared by 0.1 eV, and their lifetimes, which would smooth peaks and dips, are left out.", "A reflectance is a flat surface's at normal incidence, and the colour is that of its mirror reflection in daylight. They and ε are means over polarisations. The film is free-standing and has that mean ε, and the sunlight is AM1.5G. The sphere is far smaller than the wavelength, and a value for a range is a mean over photon energy.", "The lowest plasmon is taken as the first energy at which ε₁ rises through zero with an ε₂ under 2, or under 5 if that zero is sharp. The strongest peak of energy loss can lie far higher. Over 8 eV ε₁ often grazes zero, so the plasmon can be many eV wide, and another zero could have counted. Its energy hasn't been tested against measurement."], "structure": {"cell": {"a": 5.781, "b": 3.927, "c": 6.665, "beta": 89.98}, "sites": [["Rh", "1a", 0, 0, 0], ["Rh", "1a", 0.4997, 0, 0.0529], ["Rh", "1b", 0.5125, 0.5, 0.5008], ["Ir", "1b", 0.0128, 0.5, 0.5517], ["Sn", "1a", 0.2896, 0, 0.6909], ["Sn", "1a", 0.7909, 0, 0.3615], ["Sn", "1b", 0.2221, 0.5, 0.1888], ["Sn", "1b", 0.7229, 0.5, 0.8639]], "relaxed_in": "r²SCAN", "starting_structure": "a guess, made by putting other elements into another crystal's structure, and relaxing or resizing it with learned potentials"}, "values": {"unscreened_plasma_energy_of_free_electrons_eV": 5.38, "least_unscreened_plasma_energy_over_polarisations_eV": 3.39, "polarisation_of_plasmon_and_onset": "in the direction in which the crystal conducts best", "lowest_plasmon_eV": 15.64, "interband_onset_eV": null, "reflectance_percent": {"450 nm": 49, "550 nm": 55, "633 nm": 57, "650 nm": 57}, "permittivity_at_633_nm": {"ε1": -3.4, "ε2": 18}, "interband_ε2": {"0.5 eV": 12, "0.75 eV": 9.2, "1 eV": 20, "1.25 eV": 28, "1.5 eV": 22, "2 eV": 17, "3 eV": 9.4, "5 eV": 11}, "plasmonic_quality_−ε1/ε2_at_633_nm": 0.18, "colour_CIELAB": {"L*": 79, "a*": -1, "b*": 6, "C*": 6}, "sunlight_absorbed_by_an_opaque_piece_percent": 43, "daylight_through_a_10_nm_film_percent": 30, "width_of_hyperbolic_range_eV": 0.0, "absorption_of_a_small_sphere_in_water_um2_per_um3": {"400 to 700 nm": 18, "700 to 1350 nm": 4.9}, "mean_interband_ε2_from_800_to_2500_nm": 19}, "ground_state": {"method": "r²SCAN", "program": "dft", "energy_above_hull_meV_per_atom": 1, "magnetic_order": "none"}, "notes_on_the_results": {"notes": ["The free electrons' plasma energy is 5.38 eV (6.4 along b, 5.8 along c and 3.4 along a). The plasmon is given for light polarised in the direction in which the crystal conducts best. That polarisation's ε₁ first rises through zero at 3.37 eV, but with an ε₂ of 7.0 that is too damped to count as a plasmon. The lowest zero that is sharp, or has little loss, is the plasmon at 15.64 eV.", "Up to 8 eV, the mean ε₂ of the transitions between bands has local peaks of 28 at 1.2 eV and 12 at 4.8 eV. For light polarised in the direction in which the crystal conducts best, the ε₂ of the transitions between bands is already over 1 at 0.3 eV, the lowest energy that is looked at, so no onset is given. A clear window, in which it stays under 1 just above the plasmon, is looked for only where the plasmon lies under 5 eV.", "At 633 nm, by axis, ε is −10 + 16i along b, −7.1 + 25i along c and 7.1 + 14i along a. Depending on the polarisation, the reflectance runs from 42 to 65%, a contrast of 23 points.", "The absorption of a small sphere of it in water has no strong, clear peak between 0.5 and 5 eV, but rises to 44 μm² per μm³ by 5 eV. The sphere's plasmon needs ε₁ near −3.5 and a small ε₂.", "From 0.83 eV to 3.38 eV, ε₁ is negative for one polarisation and positive for another, and that is the widest of several such stretches. But to count as hyperbolic it has to be larger in size than ε₂ in both, and no such range is 0.05 eV wide. Within that stretch it comes nearest at 0.89 eV, where ε is −16 + 20i along c and 4.8 + 6.7i along a."]}, "run_times": {"this_property": ["r²SCAN single point with independent-particle optics (8 atoms, 400 k-points, 200-point k-mesh for the optics, 129 bands, k·p interpolation between the k-points): 2.5 min on 4 vCPUs (AMD EPYC)."]}}